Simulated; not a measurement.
{"step": "cyclo[CH(O)CHCHCHCHCH]* → C6H6* + O*", "abbreviations": {"C6H6": "benzene, C6H6"}, "face": "Ir(111)", "about": "Part of a network of reactions for the thermal atomic layer deposition of Ir on itself. The slab was cut from the crystal at rev-vdW-DF2's lattice (a = 3.859 Å), and is 11.1 Å thick, with its lowest 67% of atoms held. In rev-vdW-DF2's tests of this slab with Cl, CO and an adatom, a finer k-mesh than the energies' moved an energy of adsorption by up to 0.02 eV (1.0%), a wider cell (where the site was the same) by 0.05 eV (2.3%), and more held layers by 0.06 eV (2.9%), where the percentages are of those energies' mean size.", "method": "Plane-wave PAW DFT in our DFT code. rev-vdW-DF2 made the structures and vibrations, from starts that learned potentials proposed, and r²SCAN+rVV10, optB88-vdW and RPBE are single points on those structures. optB88-vdW is close kin to rev-vdW-DF2, so their agreement shows little, and RPBE has no dispersion, so it binds large fragments too weakly. A star marks what is adsorbed. Each fragment is alone in its cell on a clean face, where a film that grows is crowded and rough. Energies are electronic, with no zero-point energy unless they say so. The slab is Ir96, with its lowest 64 atoms held, in a cell of 1.03 nm² by 27.5 Å, with a dipole correction. Its k-mesh is 2×2 shifted for structures and 3×3 shifted for energies, which are extrapolated from a Gaussian smearing of 0.2 eV. Each energy had a search for lower electronic states. rev-vdW-DF2's also tested for a magnet, and the other methods have spin only where it found one. Wavenumbers are with the slab held still, so by the reduced mass the stretch of a bond to one of its atoms is too low, by up to about half where that atom is much the lighter. Reactants and products are each at their lowest found, and apart, from runs that aren't among those timed here. Atoms count as bonded within 1.22 times the sum of their covalent radii plus 0.1 Å, and hollows of different stacking aren't told apart.", "search": "The learned potential PET-MAD began 18 scans and 40 guesses with the bonds half made, and refined the lowest, which it also tried at 24 other places. Another learned potential climbed from 32 copies of the lowest tops. DFT tried 4 of the lowest paths, and a lower one may exist. Moves between sites and conformers are taken to be faster than the step. One calculator jumped between all these structures, which is the likely cause of any warning on its trajectory's energy.", "known_errors": ["Against 15 barriers of small molecules on Ru, Rh, Ir and NiAl, derived from measurements (three are those of functionals that match molecular beams, one of them RPBE), the mean absolute error was 0.41 eV (46% of the mean size) in rev-vdW-DF2, 0.50 (55%) in r²SCAN+rVV10, 0.35 (39%) in optB88-vdW and 0.16 (18%) in RPBE. On average rev-vdW-DF2 put the 7 from the gas 0.56 eV (77%) too low, the 5 splittings on the surface 0.29 eV (31%) too low and the 3 recombinations 0.28 eV (22%) too high. In rev-vdW-DF2, 29 differences between them of over 0.2 eV (0.87 on average) were 58% off, and 86% had the right sign. So rev-vdW-DF2 missed our pass mark (0.2 eV and 25%, with differences under 50% off and 85% right in sign). RPBE met it. Trends between faces are barely tested. No measured case had a halogen, a precursor or a large ligand, or was on Mo or a silicide.", "A random 162 steps were searched again on PET-MAD alone, about three times as hard and from another seed. In rev-vdW-DF2 its top was over 0.1 eV lower (about 14% of a typical barrier) in 24, and that much higher in 11. Only 10 of the lower ones were converged saddles that lead to the products, and those were at most 0.5 eV lower.", "As a test of the program alone, VASP made r²SCAN+rVV10 single points on the same structures for 1099 steps of smaller fragments without spin. Its barriers differed from our DFT code's by a mean 0.004 eV (0.6% of their mean size), and by at most 0.03."], "outcome": "The top is a saddle that was converged on DFT's forces, with a negative curvature along its mode. DFT relaxations from its two sides gave the structures before and after it. Those could stop at 0.05 eV/Å, so either may be a shelf and no true minimum.", "top_above_the_reactants_eV": {"rev-vdW-DF2": 1.25, "r²SCAN+rVV10": 1.32, "optB88-vdW": 1.23, "RPBE": 1.35, "range": "0.12 eV, 9% of their mean size (0.09 eV without RPBE)"}, "reaction_energy_eV": {"rev-vdW-DF2": -0.51, "r²SCAN+rVV10": -0.53, "optB88-vdW": -0.48, "RPBE": -0.44, "range": "0.09 eV, 18% of their mean size (0.05 eV without RPBE)", "signs": "agree"}, "rates": {"about": "By transition-state theory, at kT/h over the highest in free energy of the top and the two sides, with no tunnelling, diffusion or count of equivalent paths. Where two fragments meet, a constant is per site, and is to be multiplied by both coverages. The adsorbate's atoms vibrate harmonically on a rigid slab, with imaginary modes and those under 50 cm⁻¹ raised to that, which understates the entropy of what is loosely bound.", "°C": [200, 300, 400], "forward": {"rev-vdW-DF2_zero_point_change_to_the_top_eV": -0.05, "rev-vdW-DF2_prefactor_over_the_top_at_300_°C_per_s": "9.7e+12", "log10_rate_constant_per_s": {"rev-vdW-DF2": [0.1, 2.4, 4.0], "r²SCAN+rVV10": [-0.6, 1.8, 3.5], "optB88-vdW": [0.3, 2.6, 4.2], "RPBE": [-1.0, 1.5, 3.3], "range": [1.3, 1.1, 0.9], "range_without_RPBE": [0.9, 0.8, 0.7]}}, "backward": {"rev-vdW-DF2_zero_point_change_to_the_top_eV": -0.01, "rev-vdW-DF2_prefactor_over_the_top_at_300_°C_per_s": "8.3e+12", "log10_rate_constant_per_s": {"rev-vdW-DF2": [-5.8, -2.5, -0.2], "r²SCAN+rVV10": [-6.8, -3.3, -0.9], "optB88-vdW": [-5.3, -2.1, 0.2], "RPBE": [-6.1, -2.8, -0.4], "range": [1.5, 1.2, 1.1], "range_without_RPBE": [1.5, 1.2, 1.1]}}}, "in_rev-vdW-DF2": {"apart": {"cyclo[CH(O)CHCHCHCHCH]*": "O to 1 Ir; C to 1 Ir (×5)", "C6H6*": "C to 1 Ir (×6)", "O*": "O to 3 Ir"}, "along_the_path": {"before": {"eV_against_the_top_on_the_structures_mesh": -1.22, "parting_O1–C2_Å": 1.41, "bonded": "O to 1 Ir; C to 1 Ir (×5)"}, "top": {"eV_against_the_top_on_the_structures_mesh": 0.0, "parting_O1–C2_Å": 1.9, "bonded": "O to 3 Ir; C to 1 Ir (×5)"}, "after": {"eV_against_the_top_on_the_structures_mesh": -1.52, "parting_O1–C2_Å": 2.85, "bonded": "O to 3 Ir; C to 1 Ir (×6)"}}, "at_the_top": {"bonds_to_the_slab_Å": {"O1–Ir(s)": [2.02, 2.16, 2.19], "C4–Ir(s)": [2.18], "C6–Ir(s)": [2.19], "C8–Ir(s)": [2.19], "C10–Ir(s)": [2.17], "C12–Ir(s)": [2.21]}, "own_bonds_Å": {"C2–C4": 1.46, "C4–C6": 1.48, "C6–C8": 1.43, "C8–C10": 1.47, "C2–C12": 1.45, "C10–C12": 1.45}, "bader_charge_e": -0.67, "bader_charges_e": {"O1": -0.8, "C2": 0.13, "C4": -0.07, "C6": -0.07, "C8": -0.07, "C10": -0.07, "C12": -0.07}, "work_function_eV": {"clean": 5.75, "with_it": 4.37}, "d_band_centre_of_the_bonded_atoms_when_clean_eV": -2.13, "largest_move_of_a_slab_atom_Å": 0.25, "wavenumbers_cm-1": "386i 146 168 190 281 313 373 405 437 469 488 536 572 618 822 838 854 871 874 923 935 953 979 1027 1091 1111 1140 1284 1297 1351 1364 1378 1416 3029 3047 3048 3064 3074 3077", "structure_Å": "O1 0.00 0.00 1.39; C2 -0.72 -1.24 2.64; H3 -0.40 -0.60 3.46; C4 0.10 -2.39 2.24; H5 1.11 -2.39 2.66; C6 -0.55 -3.72 2.22; H7 0.04 -4.56 2.60; C8 -1.98 -3.82 2.22; H9 -2.45 -4.72 2.62; C10 -2.79 -2.59 2.20; H11 -3.82 -2.68 2.55; C12 -2.15 -1.29 2.36; H13 -2.76 -0.48 2.76; Ir(s) 0.20 -1.79 0.15; Ir(s) -1.29 0.72 0.01; Ir(s) 1.54 0.68 0.04; Ir(s) -1.24 -4.14 0.18; Ir(s) -2.66 -1.67 0.24"}}, "run_times": ["a search for a fragment's poses with the learned potential PET-MAD (109 atoms): 809 s on 16 vCPUs (AMD EPYC).", "a search for a step's saddles with the learned potential PET-MAD (109 atoms): 1,590 s on 16 vCPUs (AMD EPYC).", "rev-vdW-DF2 search for a saddle and its ends in our DFT code, with the learned potential PET-MAD choosing the steps, 2 runs (109 atoms): 1,213 to 1,469 s each on 16 vCPUs (AMD EPYC).", "rev-vdW-DF2 relaxation of a slab in our DFT code (96 atoms): 58 s on 16 vCPUs (AMD EPYC).", "rev-vdW-DF2 single point on a slab in our DFT code, with a search for lower electronic states, 3 runs (96 to 109 atoms): 30 to 677 s each on 16 vCPUs (AMD EPYC).", "r²SCAN+rVV10 single point on a slab in our DFT code, with a search for lower electronic states, 2 runs (96 to 109 atoms): 206 to 313 s each on 16 vCPUs (AMD EPYC).", "optB88-vdW single point on a slab in our DFT code, with a search for lower electronic states, 2 runs (96 to 109 atoms): 52 to 110 s each on 16 vCPUs (AMD EPYC).", "RPBE single point on a slab in our DFT code, with a search for lower electronic states, 2 runs (96 to 109 atoms): 39 to 94 s each on 16 vCPUs (AMD EPYC).", "searches for saddles and their ends with a learned potential, and not DFT (109 atoms): 18 s on one shared H100.", "rev-vdW-DF2 force constants of an adsorbate by finite differences in our DFT code, 3 runs (109 atoms): 748 to 1,038 s each on 16 vCPUs (AMD EPYC)."]}